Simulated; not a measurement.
{"series": "the O vacancy in a stack of SiO₂ on the polar faces of 4H-SiC, by its depth at interface 1, the Si face, (0001), of 4H-SiC under SiO₂", "what_changes": "its depth, and with it the local bonds and strain, and the potential of any built-in field, which in a glass is an accident of this small cell", "about": "These values are gathered from the members' own records, and the series may have further members that aren't given here. A pair of members is compared in the methods that have both. The methods disagree on it if two put it in opposite orders, each by more than any stated margin, and it's otherwise too close to tell if one is within that margin. Signs are counted likewise. A percentage is null where the mean size is within the margin. Agreement between methods doesn't show that they're right.", "quantities": [{"quantity": "the level +2/+1, in eV over the valence edge of 4H-SiC", "methods_and_checks": ["Plane-wave PAW DFT, with waves that fade out about a cutoff of 510 eV and end at 561, the one k-point (¼, ¼, ¼) and 0.01 eV of Gaussian smearing. The meta-GGA r²SCAN and the screened hybrid HSE06 each relaxed all the atoms, at a fixed lattice. Each cell is a periodic stack of 200 to 350 atoms or so, and a charge's images are corrected for in a model of layered dielectrics. Each charge has the lowest form that a search found near that site with the charge kept at the defect. Where a level lies outside the stack's gap, one of its charges is only metastable, and may lie several eV over a form that gives its carrier to the bands. A layer's band edges are calculated apart, in the same functional on a k-mesh, and lined up by the potential at its inner atoms. They are the bulk material's, and lack a thin layer's confinement, though a monolayer's are those of the lone sheet. A crystal's have r²SCAN's shift from spin–orbit coupling, which nothing else has, and a glass's lie in the tails of its bands. Against 10 measured levels of dangling bonds at Si and SiC under SiO₂, HSE06 was 0.58 eV off on average (28% of the gap). That failed our check, as it did no better between like cases than predicting no change. On Si its +1/0 levels were on average 0.31 eV too low (28%), and its 0/−1 levels 0.13 eV too high (12%). On SiC those of a C adatom over a second-layer C, which may not be the measured centre, were 2.01 eV too high (62%). On the hollow site, which was tried afterwards, its +1/0 level was 0.43 eV too low (13%), and its 0/−1 level 0.92 eV too high (28%). Against 46 measured levels of main-group defects in bulk crystals, placed in the middle of such stacks' channels, HSE06 gave a value for 43, and was 0.13 eV off on average (7% of the gap). That missed our marks, but beat predicting no change between like cases. Against 24 measured levels of transition metals placed likewise, HSE06 was 0.18 eV off on average (13% of the gap). That passed our check. Against 9 measured levels in insulators, which are less surely assigned, HSE06 gave a value for 7, and was 0.54 eV off on average (8% of the insulator's calculated gap), mostly too low. That missed our marks, but beat predicting no change between like cases. Against 36 measured valence offsets at insulators, HSE06 was 0.73 eV off on average (36% of their size), mostly too low. That missed our marks, but beat predicting no change between like cases. HSE06's isotropic hyperfine couplings were a median of 22% from 9 measured ones. That missed our marks, but beat predicting no change between like cases."], "members": [{"member": "0.9 Å into the amorphous SiO₂ from interface 1, the Si face, (0001), of 4H-SiC under SiO₂ (at O253, which was bonded to two Si)", "note": "In HSE06 these two charges are never the lowest together.", "HSE06": 0.94, "HISS": 1.29, "TASK": 0.19, "r²SCAN": 0.31}, {"member": "3.1 Å into the amorphous SiO₂ from interface 1, the Si face, (0001), of 4H-SiC under SiO₂ (at O232, which was bonded to two Si)", "note": "In HSE06 these two charges are never the lowest together.", "HSE06": 1.15, "HISS": 1.47, "TASK": 0.73, "r²SCAN": 0.63}, {"member": "3.4 Å into the amorphous SiO₂ from interface 1, the Si face, (0001), of 4H-SiC under SiO₂ (at O236, which was bonded to two Si)", "note": "In HSE06 these two charges are never the lowest together.", "HSE06": 1.18, "HISS": 1.49, "TASK": 0.59, "r²SCAN": 0.71}, {"member": "4.0 Å into the amorphous SiO₂ from interface 1, the Si face, (0001), of 4H-SiC under SiO₂ (at O247, which was bonded to two Si)", "note": "In HSE06 these two charges are never the lowest together. In r²SCAN charge +2 lies 1.10 eV lower, by its relaxation alone, once the defect has moved to a site nearby, which isn't counted here.", "HSE06": -0.19, "HISS": -0.04, "TASK": -0.49, "r²SCAN": -0.66}, {"member": "5.0 Å into the amorphous SiO₂ from interface 1, the Si face, (0001), of 4H-SiC under SiO₂ (at O221, which was bonded to two Si)", "note": "In HSE06 these two charges are never the lowest together.", "HSE06": 0.58, "HISS": 1.04, "TASK": -0.63, "r²SCAN": 0.03}], "agreement": {"margin": 0.05, "HISS against HSE06": {"on_each_member's_sign": {"agree": 4, "disagree": 0, "too_close_to_tell": 1}, "on_each_pair's_order": {"agree": 9, "disagree": 0, "too_close_to_tell": 1}, "mean_difference": 0.318, "mean_absolute_difference_as_percent_of_the_mean_size": 39.4, "mean_absolute_difference_in_changes_between_members_as_percent_of_their_mean_size": 19.9}, "TASK against HSE06": {"on_each_member's_sign": {"agree": 4, "disagree": 1}, "on_each_pair's_order": {"agree": 8, "disagree": 1, "too_close_to_tell": 1}, "mean_difference": -0.654, "mean_absolute_difference_as_percent_of_the_mean_size": 80.9, "mean_absolute_difference_in_changes_between_members_as_percent_of_their_mean_size": 65.0}, "r²SCAN against HSE06": {"on_each_member's_sign": {"agree": 4, "disagree": 0, "too_close_to_tell": 1}, "on_each_pair's_order": {"agree": 9, "disagree": 0, "too_close_to_tell": 1}, "mean_difference": -0.528, "mean_absolute_difference_as_percent_of_the_mean_size": 65.3, "mean_absolute_difference_in_changes_between_members_as_percent_of_their_mean_size": 12.1}}}, {"quantity": "the level +2/0, in eV over the valence edge of 4H-SiC", "methods_and_checks": ["Plane-wave PAW DFT, with waves that fade out about a cutoff of 510 eV and end at 561, the one k-point (¼, ¼, ¼) and 0.01 eV of Gaussian smearing. The meta-GGA r²SCAN and the screened hybrid HSE06 each relaxed all the atoms, at a fixed lattice. Each cell is a periodic stack of 200 to 350 atoms or so, and a charge's images are corrected for in a model of layered dielectrics. Each charge has the lowest form that a search found near that site with the charge kept at the defect. Where a level lies outside the stack's gap, one of its charges is only metastable, and may lie several eV over a form that gives its carrier to the bands. A layer's band edges are calculated apart, in the same functional on a k-mesh, and lined up by the potential at its inner atoms. They are the bulk material's, and lack a thin layer's confinement, though a monolayer's are those of the lone sheet. A crystal's have r²SCAN's shift from spin–orbit coupling, which nothing else has, and a glass's lie in the tails of its bands. Against 10 measured levels of dangling bonds at Si and SiC under SiO₂, HSE06 was 0.58 eV off on average (28% of the gap). That failed our check, as it did no better between like cases than predicting no change. On Si its +1/0 levels were on average 0.31 eV too low (28%), and its 0/−1 levels 0.13 eV too high (12%). On SiC those of a C adatom over a second-layer C, which may not be the measured centre, were 2.01 eV too high (62%). On the hollow site, which was tried afterwards, its +1/0 level was 0.43 eV too low (13%), and its 0/−1 level 0.92 eV too high (28%). Against 46 measured levels of main-group defects in bulk crystals, placed in the middle of such stacks' channels, HSE06 gave a value for 43, and was 0.13 eV off on average (7% of the gap). That missed our marks, but beat predicting no change between like cases. Against 24 measured levels of transition metals placed likewise, HSE06 was 0.18 eV off on average (13% of the gap). That passed our check. Against 9 measured levels in insulators, which are less surely assigned, HSE06 gave a value for 7, and was 0.54 eV off on average (8% of the insulator's calculated gap), mostly too low. That missed our marks, but beat predicting no change between like cases. Against 36 measured valence offsets at insulators, HSE06 was 0.73 eV off on average (36% of their size), mostly too low. That missed our marks, but beat predicting no change between like cases. HSE06's isotropic hyperfine couplings were a median of 22% from 9 measured ones. That missed our marks, but beat predicting no change between like cases."], "members": [{"member": "0.9 Å into the amorphous SiO₂ from interface 1, the Si face, (0001), of 4H-SiC under SiO₂ (at O253, which was bonded to two Si)", "HSE06": 0.35, "HISS": 0.67, "TASK": -0.18, "r²SCAN": -0.13}, {"member": "3.1 Å into the amorphous SiO₂ from interface 1, the Si face, (0001), of 4H-SiC under SiO₂ (at O232, which was bonded to two Si)", "HSE06": 0.63, "HISS": 1.0, "TASK": 0.07, "r²SCAN": 0.16}, {"member": "3.4 Å into the amorphous SiO₂ from interface 1, the Si face, (0001), of 4H-SiC under SiO₂ (at O236, which was bonded to two Si)", "HSE06": 0.9, "HISS": 1.3, "TASK": 0.31, "r²SCAN": 0.47}, {"member": "4.0 Å into the amorphous SiO₂ from interface 1, the Si face, (0001), of 4H-SiC under SiO₂ (at O247, which was bonded to two Si)", "note": "In r²SCAN charge +2 lies 1.10 eV lower, by its relaxation alone, once the defect has moved to a site nearby, which isn't counted here.", "HSE06": -0.21, "HISS": 0.05, "TASK": -0.66, "r²SCAN": -0.62}, {"member": "5.0 Å into the amorphous SiO₂ from interface 1, the Si face, (0001), of 4H-SiC under SiO₂ (at O221, which was bonded to two Si)", "HSE06": -0.02, "HISS": 0.39, "TASK": -0.85, "r²SCAN": -0.46}], "agreement": {"margin": 0.05, "HISS against HSE06": {"on_each_member's_sign": {"agree": 3, "disagree": 0, "too_close_to_tell": 2}, "on_each_pair's_order": {"agree": 10, "disagree": 0}, "mean_difference": 0.352, "mean_absolute_difference_as_percent_of_the_mean_size": 83.4, "mean_absolute_difference_in_changes_between_members_as_percent_of_their_mean_size": 13.2}, "TASK against HSE06": {"on_each_member's_sign": {"agree": 3, "disagree": 1, "too_close_to_tell": 1}, "on_each_pair's_order": {"agree": 9, "disagree": 1}, "mean_difference": -0.592, "mean_absolute_difference_as_percent_of_the_mean_size": 140.3, "mean_absolute_difference_in_changes_between_members_as_percent_of_their_mean_size": 28.6}, "r²SCAN against HSE06": {"on_each_member's_sign": {"agree": 3, "disagree": 1, "too_close_to_tell": 1}, "on_each_pair's_order": {"agree": 10, "disagree": 0}, "mean_difference": -0.446, "mean_absolute_difference_as_percent_of_the_mean_size": 105.7, "mean_absolute_difference_in_changes_between_members_as_percent_of_their_mean_size": 6.3}}}, {"quantity": "the level +1/0, in eV over the valence edge of 4H-SiC", "methods_and_checks": ["Plane-wave PAW DFT, with waves that fade out about a cutoff of 510 eV and end at 561, the one k-point (¼, ¼, ¼) and 0.01 eV of Gaussian smearing. The meta-GGA r²SCAN and the screened hybrid HSE06 each relaxed all the atoms, at a fixed lattice. Each cell is a periodic stack of 200 to 350 atoms or so, and a charge's images are corrected for in a model of layered dielectrics. Each charge has the lowest form that a search found near that site with the charge kept at the defect. Where a level lies outside the stack's gap, one of its charges is only metastable, and may lie several eV over a form that gives its carrier to the bands. A layer's band edges are calculated apart, in the same functional on a k-mesh, and lined up by the potential at its inner atoms. They are the bulk material's, and lack a thin layer's confinement, though a monolayer's are those of the lone sheet. A crystal's have r²SCAN's shift from spin–orbit coupling, which nothing else has, and a glass's lie in the tails of its bands. Against 10 measured levels of dangling bonds at Si and SiC under SiO₂, HSE06 was 0.58 eV off on average (28% of the gap). That failed our check, as it did no better between like cases than predicting no change. On Si its +1/0 levels were on average 0.31 eV too low (28%), and its 0/−1 levels 0.13 eV too high (12%). On SiC those of a C adatom over a second-layer C, which may not be the measured centre, were 2.01 eV too high (62%). On the hollow site, which was tried afterwards, its +1/0 level was 0.43 eV too low (13%), and its 0/−1 level 0.92 eV too high (28%). Against 46 measured levels of main-group defects in bulk crystals, placed in the middle of such stacks' channels, HSE06 gave a value for 43, and was 0.13 eV off on average (7% of the gap). That missed our marks, but beat predicting no change between like cases. Against 24 measured levels of transition metals placed likewise, HSE06 was 0.18 eV off on average (13% of the gap). That passed our check. Against 9 measured levels in insulators, which are less surely assigned, HSE06 gave a value for 7, and was 0.54 eV off on average (8% of the insulator's calculated gap), mostly too low. That missed our marks, but beat predicting no change between like cases. Against 36 measured valence offsets at insulators, HSE06 was 0.73 eV off on average (36% of their size), mostly too low. That missed our marks, but beat predicting no change between like cases. HSE06's isotropic hyperfine couplings were a median of 22% from 9 measured ones. That missed our marks, but beat predicting no change between like cases."], "members": [{"member": "0.9 Å into the amorphous SiO₂ from interface 1, the Si face, (0001), of 4H-SiC under SiO₂ (at O253, which was bonded to two Si)", "note": "In HSE06 these two charges are never the lowest together.", "HSE06": -0.25, "HISS": 0.06, "TASK": -0.55, "r²SCAN": -0.57}, {"member": "3.1 Å into the amorphous SiO₂ from interface 1, the Si face, (0001), of 4H-SiC under SiO₂ (at O232, which was bonded to two Si)", "note": "In HSE06 these two charges are never the lowest together.", "HSE06": 0.11, "HISS": 0.53, "TASK": -0.58, "r²SCAN": -0.31}, {"member": "3.4 Å into the amorphous SiO₂ from interface 1, the Si face, (0001), of 4H-SiC under SiO₂ (at O236, which was bonded to two Si)", "note": "In HSE06 these two charges are never the lowest together.", "HSE06": 0.62, "HISS": 1.11, "TASK": 0.02, "r²SCAN": 0.23}, {"member": "4.0 Å into the amorphous SiO₂ from interface 1, the Si face, (0001), of 4H-SiC under SiO₂ (at O247, which was bonded to two Si)", "note": "In HSE06 these two charges are never the lowest together. In r²SCAN charge +2 lies 1.10 eV lower, by its relaxation alone, once the defect has moved to a site nearby, which isn't counted here.", "HSE06": -0.23, "HISS": 0.14, "TASK": -0.82, "r²SCAN": -0.58}, {"member": "5.0 Å into the amorphous SiO₂ from interface 1, the Si face, (0001), of 4H-SiC under SiO₂ (at O221, which was bonded to two Si)", "note": "In HSE06 these two charges are never the lowest together.", "HSE06": -0.62, "HISS": -0.25, "TASK": -1.08, "r²SCAN": -0.94}], "agreement": {"margin": 0.05, "HISS against HSE06": {"on_each_member's_sign": {"agree": 3, "disagree": 2}, "on_each_pair's_order": {"agree": 9, "disagree": 0, "too_close_to_tell": 1}, "mean_difference": 0.392, "mean_absolute_difference_as_percent_of_the_mean_size": 107.1, "mean_absolute_difference_in_changes_between_members_as_percent_of_their_mean_size": 14.4}, "TASK against HSE06": {"on_each_member's_sign": {"agree": 3, "disagree": 1, "too_close_to_tell": 1}, "on_each_pair's_order": {"agree": 8, "disagree": 0, "too_close_to_tell": 2}, "mean_difference": -0.528, "mean_absolute_difference_as_percent_of_the_mean_size": 144.3, "mean_absolute_difference_in_changes_between_members_as_percent_of_their_mean_size": 32.4}, "r²SCAN against HSE06": {"on_each_member's_sign": {"agree": 4, "disagree": 1}, "on_each_pair's_order": {"agree": 9, "disagree": 0, "too_close_to_tell": 1}, "mean_difference": -0.36, "mean_absolute_difference_as_percent_of_the_mean_size": 98.4, "mean_absolute_difference_in_changes_between_members_as_percent_of_their_mean_size": 9.5}}}, {"quantity": "the formation energy of charge +2, in eV, with atoms exchanged with their elements and the Fermi level at the valence edge of 4H-SiC", "methods_and_checks": ["Plane-wave PAW DFT, with waves that fade out about a cutoff of 510 eV and end at 561, the one k-point (¼, ¼, ¼) and 0.01 eV of Gaussian smearing. The meta-GGA r²SCAN and the screened hybrid HSE06 each relaxed all the atoms, at a fixed lattice. Each cell is a periodic stack of 200 to 350 atoms or so, and a charge's images are corrected for in a model of layered dielectrics. Each charge has the lowest form that a search found near that site with the charge kept at the defect. Where a level lies outside the stack's gap, one of its charges is only metastable, and may lie several eV over a form that gives its carrier to the bands. A layer's band edges are calculated apart, in the same functional on a k-mesh, and lined up by the potential at its inner atoms. They are the bulk material's, and lack a thin layer's confinement, though a monolayer's are those of the lone sheet. A crystal's have r²SCAN's shift from spin–orbit coupling, which nothing else has, and a glass's lie in the tails of its bands. Against 10 measured levels of dangling bonds at Si and SiC under SiO₂, HSE06 was 0.58 eV off on average (28% of the gap). That failed our check, as it did no better between like cases than predicting no change. On Si its +1/0 levels were on average 0.31 eV too low (28%), and its 0/−1 levels 0.13 eV too high (12%). On SiC those of a C adatom over a second-layer C, which may not be the measured centre, were 2.01 eV too high (62%). On the hollow site, which was tried afterwards, its +1/0 level was 0.43 eV too low (13%), and its 0/−1 level 0.92 eV too high (28%). Against 46 measured levels of main-group defects in bulk crystals, placed in the middle of such stacks' channels, HSE06 gave a value for 43, and was 0.13 eV off on average (7% of the gap). That missed our marks, but beat predicting no change between like cases. Against 24 measured levels of transition metals placed likewise, HSE06 was 0.18 eV off on average (13% of the gap). That passed our check. Against 9 measured levels in insulators, which are less surely assigned, HSE06 gave a value for 7, and was 0.54 eV off on average (8% of the insulator's calculated gap), mostly too low. That missed our marks, but beat predicting no change between like cases. Against 36 measured valence offsets at insulators, HSE06 was 0.73 eV off on average (36% of their size), mostly too low. That missed our marks, but beat predicting no change between like cases. HSE06's isotropic hyperfine couplings were a median of 22% from 9 measured ones. That missed our marks, but beat predicting no change between like cases."], "members": [{"member": "0.9 Å into the amorphous SiO₂ from interface 1, the Si face, (0001), of 4H-SiC under SiO₂ (at O253, which was bonded to two Si)", "HSE06": 4.81, "HISS": 4.63, "r²SCAN": 5.91}, {"member": "3.1 Å into the amorphous SiO₂ from interface 1, the Si face, (0001), of 4H-SiC under SiO₂ (at O232, which was bonded to two Si)", "HSE06": 4.52, "HISS": 4.25, "r²SCAN": 5.62}, {"member": "3.4 Å into the amorphous SiO₂ from interface 1, the Si face, (0001), of 4H-SiC under SiO₂ (at O236, which was bonded to two Si)", "HSE06": 4.05, "HISS": 3.76, "r²SCAN": 5.09}, {"member": "4.0 Å into the amorphous SiO₂ from interface 1, the Si face, (0001), of 4H-SiC under SiO₂ (at O247, which was bonded to two Si)", "note": "In r²SCAN charge +2 lies 1.10 eV lower, by its relaxation alone, once the defect has moved to a site nearby, which isn't counted here.", "HSE06": 6.29, "HISS": 6.21, "r²SCAN": 7.27}, {"member": "5.0 Å into the amorphous SiO₂ from interface 1, the Si face, (0001), of 4H-SiC under SiO₂ (at O221, which was bonded to two Si)", "HSE06": 6.01, "HISS": 5.71, "r²SCAN": 7.03}], "agreement": {"margin": 0.05, "all methods": {"on_each_member's_sign": {"agree": 5, "disagree": 0}, "on_each_pair's_order": {"agree": 10, "disagree": 0}}, "HISS against HSE06": {"on_each_member's_sign": {"agree": 5, "disagree": 0}, "on_each_pair's_order": {"agree": 10, "disagree": 0}, "mean_difference": -0.224, "mean_absolute_difference_as_percent_of_the_mean_size": 4.4, "mean_absolute_difference_in_changes_between_members_as_percent_of_their_mean_size": 9.2}, "r²SCAN against HSE06": {"on_each_member's_sign": {"agree": 5, "disagree": 0}, "on_each_pair's_order": {"agree": 10, "disagree": 0}, "mean_difference": 1.05, "mean_absolute_difference_as_percent_of_the_mean_size": 20.4, "mean_absolute_difference_in_changes_between_members_as_percent_of_their_mean_size": 5.4}}}, {"quantity": "the formation energy of charge +1, in eV, with atoms exchanged with their elements and the Fermi level at the valence edge of 4H-SiC", "methods_and_checks": ["Plane-wave PAW DFT, with waves that fade out about a cutoff of 510 eV and end at 561, the one k-point (¼, ¼, ¼) and 0.01 eV of Gaussian smearing. The meta-GGA r²SCAN and the screened hybrid HSE06 each relaxed all the atoms, at a fixed lattice. Each cell is a periodic stack of 200 to 350 atoms or so, and a charge's images are corrected for in a model of layered dielectrics. Each charge has the lowest form that a search found near that site with the charge kept at the defect. Where a level lies outside the stack's gap, one of its charges is only metastable, and may lie several eV over a form that gives its carrier to the bands. A layer's band edges are calculated apart, in the same functional on a k-mesh, and lined up by the potential at its inner atoms. They are the bulk material's, and lack a thin layer's confinement, though a monolayer's are those of the lone sheet. A crystal's have r²SCAN's shift from spin–orbit coupling, which nothing else has, and a glass's lie in the tails of its bands. Against 10 measured levels of dangling bonds at Si and SiC under SiO₂, HSE06 was 0.58 eV off on average (28% of the gap). That failed our check, as it did no better between like cases than predicting no change. On Si its +1/0 levels were on average 0.31 eV too low (28%), and its 0/−1 levels 0.13 eV too high (12%). On SiC those of a C adatom over a second-layer C, which may not be the measured centre, were 2.01 eV too high (62%). On the hollow site, which was tried afterwards, its +1/0 level was 0.43 eV too low (13%), and its 0/−1 level 0.92 eV too high (28%). Against 46 measured levels of main-group defects in bulk crystals, placed in the middle of such stacks' channels, HSE06 gave a value for 43, and was 0.13 eV off on average (7% of the gap). That missed our marks, but beat predicting no change between like cases. Against 24 measured levels of transition metals placed likewise, HSE06 was 0.18 eV off on average (13% of the gap). That passed our check. Against 9 measured levels in insulators, which are less surely assigned, HSE06 gave a value for 7, and was 0.54 eV off on average (8% of the insulator's calculated gap), mostly too low. That missed our marks, but beat predicting no change between like cases. Against 36 measured valence offsets at insulators, HSE06 was 0.73 eV off on average (36% of their size), mostly too low. That missed our marks, but beat predicting no change between like cases. HSE06's isotropic hyperfine couplings were a median of 22% from 9 measured ones. That missed our marks, but beat predicting no change between like cases."], "members": [{"member": "0.9 Å into the amorphous SiO₂ from interface 1, the Si face, (0001), of 4H-SiC under SiO₂ (at O253, which was bonded to two Si)", "HSE06": 5.75, "HISS": 5.92, "r²SCAN": 6.22}, {"member": "3.1 Å into the amorphous SiO₂ from interface 1, the Si face, (0001), of 4H-SiC under SiO₂ (at O232, which was bonded to two Si)", "HSE06": 5.68, "HISS": 5.72, "r²SCAN": 6.25}, {"member": "3.4 Å into the amorphous SiO₂ from interface 1, the Si face, (0001), of 4H-SiC under SiO₂ (at O236, which was bonded to two Si)", "HSE06": 5.23, "HISS": 5.25, "r²SCAN": 5.8}, {"member": "4.0 Å into the amorphous SiO₂ from interface 1, the Si face, (0001), of 4H-SiC under SiO₂ (at O247, which was bonded to two Si)", "note": "In r²SCAN charge +2 lies 1.10 eV lower, by its relaxation alone, once the defect has moved to a site nearby, which isn't counted here.", "HSE06": 6.1, "HISS": 6.17, "r²SCAN": 6.6}, {"member": "5.0 Å into the amorphous SiO₂ from interface 1, the Si face, (0001), of 4H-SiC under SiO₂ (at O221, which was bonded to two Si)", "HSE06": 6.59, "HISS": 6.74, "r²SCAN": 7.05}], "agreement": {"margin": 0.05, "all methods": {"on_each_member's_sign": {"agree": 5, "disagree": 0}, "on_each_pair's_order": {"agree": 9, "disagree": 0, "too_close_to_tell": 1}}, "HISS against HSE06": {"on_each_member's_sign": {"agree": 5, "disagree": 0}, "on_each_pair's_order": {"agree": 10, "disagree": 0}, "mean_difference": 0.09, "mean_absolute_difference_as_percent_of_the_mean_size": 1.5, "mean_absolute_difference_in_changes_between_members_as_percent_of_their_mean_size": 13.1}, "r²SCAN against HSE06": {"on_each_member's_sign": {"agree": 5, "disagree": 0}, "on_each_pair's_order": {"agree": 9, "disagree": 0, "too_close_to_tell": 1}, "mean_difference": 0.514, "mean_absolute_difference_as_percent_of_the_mean_size": 8.8, "mean_absolute_difference_in_changes_between_members_as_percent_of_their_mean_size": 10.2}}}, {"quantity": "the formation energy of charge 0, in eV, with atoms exchanged with their elements", "methods_and_checks": ["Plane-wave PAW DFT, with waves that fade out about a cutoff of 510 eV and end at 561, the one k-point (¼, ¼, ¼) and 0.01 eV of Gaussian smearing. The meta-GGA r²SCAN and the screened hybrid HSE06 each relaxed all the atoms, at a fixed lattice. Each cell is a periodic stack of 200 to 350 atoms or so, and a charge's images are corrected for in a model of layered dielectrics. Each charge has the lowest form that a search found near that site with the charge kept at the defect. Where a level lies outside the stack's gap, one of its charges is only metastable, and may lie several eV over a form that gives its carrier to the bands. A layer's band edges are calculated apart, in the same functional on a k-mesh, and lined up by the potential at its inner atoms. They are the bulk material's, and lack a thin layer's confinement, though a monolayer's are those of the lone sheet. A crystal's have r²SCAN's shift from spin–orbit coupling, which nothing else has, and a glass's lie in the tails of its bands. Against 10 measured levels of dangling bonds at Si and SiC under SiO₂, HSE06 was 0.58 eV off on average (28% of the gap). That failed our check, as it did no better between like cases than predicting no change. On Si its +1/0 levels were on average 0.31 eV too low (28%), and its 0/−1 levels 0.13 eV too high (12%). On SiC those of a C adatom over a second-layer C, which may not be the measured centre, were 2.01 eV too high (62%). On the hollow site, which was tried afterwards, its +1/0 level was 0.43 eV too low (13%), and its 0/−1 level 0.92 eV too high (28%). Against 46 measured levels of main-group defects in bulk crystals, placed in the middle of such stacks' channels, HSE06 gave a value for 43, and was 0.13 eV off on average (7% of the gap). That missed our marks, but beat predicting no change between like cases. Against 24 measured levels of transition metals placed likewise, HSE06 was 0.18 eV off on average (13% of the gap). That passed our check. Against 9 measured levels in insulators, which are less surely assigned, HSE06 gave a value for 7, and was 0.54 eV off on average (8% of the insulator's calculated gap), mostly too low. That missed our marks, but beat predicting no change between like cases. Against 36 measured valence offsets at insulators, HSE06 was 0.73 eV off on average (36% of their size), mostly too low. That missed our marks, but beat predicting no change between like cases. HSE06's isotropic hyperfine couplings were a median of 22% from 9 measured ones. That missed our marks, but beat predicting no change between like cases."], "members": [{"member": "0.9 Å into the amorphous SiO₂ from interface 1, the Si face, (0001), of 4H-SiC under SiO₂ (at O253, which was bonded to two Si)", "HSE06": 5.51, "HISS": 5.97, "r²SCAN": 5.65}, {"member": "2.6 Å into the amorphous SiO₂ from interface 1, the Si face, (0001), of 4H-SiC under SiO₂ (at O278, which was bonded to two Si)", "note": "A cell of twice the area moves HSE06's energy of charge +2 by +0.26 eV, so the values aren't converged to better than that.", "HSE06": 5.37, "HISS": 5.8, "r²SCAN": 5.55}, {"member": "3.1 Å into the amorphous SiO₂ from interface 1, the Si face, (0001), of 4H-SiC under SiO₂ (at O232, which was bonded to two Si)", "HSE06": 5.78, "HISS": 6.24, "r²SCAN": 5.94}, {"member": "3.4 Å into the amorphous SiO₂ from interface 1, the Si face, (0001), of 4H-SiC under SiO₂ (at O236, which was bonded to two Si)", "HSE06": 5.86, "HISS": 6.36, "r²SCAN": 6.03}, {"member": "4.0 Å into the amorphous SiO₂ from interface 1, the Si face, (0001), of 4H-SiC under SiO₂ (at O247, which was bonded to two Si)", "note": "In r²SCAN charge +2 lies 1.10 eV lower, by its relaxation alone, once the defect has moved to a site nearby, which isn't counted here.", "HSE06": 5.86, "HISS": 6.31, "r²SCAN": 6.03}, {"member": "5.0 Å into the amorphous SiO₂ from interface 1, the Si face, (0001), of 4H-SiC under SiO₂ (at O221, which was bonded to two Si)", "HSE06": 5.97, "HISS": 6.49, "r²SCAN": 6.11}], "agreement": {"margin": 0.05, "all methods": {"on_each_member's_sign": {"agree": 6, "disagree": 0}, "on_each_pair's_order": {"agree": 14, "disagree": 0, "too_close_to_tell": 1}}, "HISS against HSE06": {"on_each_member's_sign": {"agree": 6, "disagree": 0}, "on_each_pair's_order": {"agree": 14, "disagree": 0, "too_close_to_tell": 1}, "mean_difference": 0.47, "mean_absolute_difference_as_percent_of_the_mean_size": 8.2, "mean_absolute_difference_in_changes_between_members_as_percent_of_their_mean_size": 14.5}, "r²SCAN against HSE06": {"on_each_member's_sign": {"agree": 6, "disagree": 0}, "on_each_pair's_order": {"agree": 14, "disagree": 0, "too_close_to_tell": 1}, "mean_difference": 0.16, "mean_absolute_difference_as_percent_of_the_mean_size": 2.8, "mean_absolute_difference_in_changes_between_members_as_percent_of_their_mean_size": 7.3}}}]}